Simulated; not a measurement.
{"formula": "Sc4IrGa3", "space_group": "Pmm2", "property": "plasma frequency and Fermi velocity", "method": {"name": "r²SCAN", "program": "The DFT code and BoltzTraP2 26.3.1", "known_error": "In our tests on 28 metals, its plasma frequencies missed the measured ones by 13% in the median and were mostly too high, most of all in the magnets Fe and FeSn, at 1.7 and 2.6 times the measured."}, "notes": ["BoltzTraP2 interpolated the bands from 600 irreducible k-points. The sums over the Fermi surface are at 300 K, without spin–orbit coupling. The plasma frequency is Drude's, unscreened. All electrons are taken to have one mean free path λ, which isn't calculated. Correlations that make electrons heavier are left out."], "caution": "The crystal's structure or ground state is in some doubt; see the notes after the results.", "values": {"plasma_frequency_eV": 3.22, "rms_fermi_velocity_1e5_m_per_s": 3.45, "resistivity_times_mean_free_path_1e-16_ohm_m2": 18.7, "lowest_plasma_frequency_eV": 1.48, "highest_plasma_frequency_eV": 4.71, "resistivity_times_mean_free_path_along_best_axis_1e-16_ohm_m2": 9.99, "resistivity_times_mean_free_path_along_worst_axis_1e-16_ohm_m2": 69.3}, "structure": {"cell": {"a": 3.465, "b": 4.217, "c": 10.429}, "sites": [["Sc", "1a", 0, 0, 0], ["Sc", "1b", 0, 0.5, 0.3177], ["Sc", "1c", 0.5, 0, 0.5317], ["Sc", "1d", 0.5, 0.5, 0.8057], ["Ir", "1a", 0, 0, 0.7431], ["Ga", "1b", 0, 0.5, 0.5843], ["Ga", "1c", 0.5, 0, 0.2406], ["Ga", "1d", 0.5, 0.5, 0.0892]], "relaxed_in": "r²SCAN", "starting_structure": "a calculated one from the Alexandria database"}, "ground_state": {"method": "r²SCAN", "program": "dft", "energy_above_hull_meV_per_atom": 38, "magnetic_order": "none"}, "notes_on_the_results": {"notes": ["The plasma frequency is 4.71 eV along a, 2.60 along b and 1.48 along c, with a root mean square of 3.22. On their own k-mesh, these sums have 0.64 states per eV and atom at the Fermi level.", "The resistivity times λ is 9.99 × 10⁻¹⁶ Ω m² along a, 21.6 along b and 69.3 along c, with a harmonic mean of 18.7.", "The remaining notes are on the crystal's structure and ground state.", "Another structure of this formula, one from Alexandria in space group P4/mmm, lies 8 meV per atom below the crystal."]}, "run_times": {"this_property": ["r²SCAN single point with band energies (8 atoms, 294 k-points, bands at 100 k-points): 30 s on 4 vCPUs (Intel Xeon).", "r²SCAN single point with band energies, 4 runs (8 atoms, 294 k-points): from 13 s (bands at 240 k-points) to 24 s (bands at 320 k-points) on 16 vCPUs, summing to 67 s.", "BoltzTraP2, band interpolation and Boltzmann transport, 3 runs (8 atoms, 8 bands): from 2 s (100 irreducible k-points) to 4 s (600 irreducible k-points) on 4 vCPUs (AMD EPYC), summing to 9 s.", "Together these used 20 vCPU-minutes."]}}